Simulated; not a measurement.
{"formula": "Ag2GaAlO4", "space_group": "P-3m1", "property": "shifts of the vibrations at Γ with pressure", "method": {"name": "harmonic modes at Γ, from force constants by perturbation theory in r²SCAN, in cells with 2% less and more volume, with the shape and atoms relaxed", "program": "The DFT code, with our own scripts for the modes and their slopes", "known_error": "In our tests on 14 insulators without moments, half of 62 measured slopes, all under 10 cm⁻¹ per GPa, were met within 0.4, and nine in ten within 1.1."}, "notes": ["A Grüneisen parameter is −d ln ν/d ln V, and a slope is that times the frequency over the bulk modulus, both at zero pressure and 0 K.", "Under 50 cm⁻¹ neither a Grüneisen parameter nor a slope counts as a value, since a small error in the forces can change them much.", "In our tests, two codes' Grüneisen parameters differed by up to 0.15 for lines above 170 cm⁻¹, and mostly by up to 0.4 for those from 90 to 150, and none under 90 was compared. For a line near 90 cm⁻¹ that pressure softens fast, they were −5.9 and −4.4.", "Polar modes are taken at their transverse frequencies.", "The remaining notes are on the crystal's structure and ground state.", "r²SCAN puts Cu's and Ag's filled d levels too high, so such a compound's gap is typically 0.8 to 1.5 eV too narrow, and can close."], "structure": {"cell": {"a": 2.931, "c": 12.349}, "sites": [["Ag", "2d", "1/3", "2/3", 0.253], ["Ga", "1a", 0, 0, 0], ["Al", "1b", 0, 0, 0.5], ["O", "2d", "1/3", "2/3", 0.0827], ["O", "2d", "1/3", "2/3", 0.4238]], "relaxed_in": "r²SCAN", "starting_structure": "a calculated one from the Open Quantum Materials Database"}, "values": {"highest_mode_slope_cm-1_per_GPa": 4.9, "highest_mode_gruneisen_parameter": 1.09, "least_gruneisen_parameter_of_modes_from_50_cm-1": -1.1, "modes": [{"frequency_cm-1": 39, "symmetry": "Eu", "allowed_in": "infrared", "gruneisen_parameter": null, "slope_cm-1_per_GPa": null, "kinetic_energy_and_motion": "Ga 40%, O 38%, Al 18%"}, {"frequency_cm-1": 57, "symmetry": "Eg", "allowed_in": "Raman", "gruneisen_parameter": -1.1, "slope_cm-1_per_GPa": -0.4, "kinetic_energy_and_motion": "Ag 100%"}, {"frequency_cm-1": 90, "symmetry": "Eu", "allowed_in": "infrared", "gruneisen_parameter": -1.1, "slope_cm-1_per_GPa": -0.6, "kinetic_energy_and_motion": "Ag 39%, O 26%, Al 23%"}, {"frequency_cm-1": 193, "symmetry": "A1g", "allowed_in": "Raman", "gruneisen_parameter": 1.4, "slope_cm-1_per_GPa": 1.6, "kinetic_energy_and_motion": "Ag 96%"}, {"frequency_cm-1": 236, "symmetry": "A2u", "allowed_in": "infrared", "gruneisen_parameter": 1.58, "slope_cm-1_per_GPa": 2.3, "kinetic_energy_and_motion": "Ga 58%, O 21%"}, {"frequency_cm-1": 351, "symmetry": "A2u", "allowed_in": "infrared", "gruneisen_parameter": 1.66, "slope_cm-1_per_GPa": 3.5, "kinetic_energy_and_motion": "Al 37%, Ag 32%, O 25%"}, {"frequency_cm-1": 373, "symmetry": "Eg", "allowed_in": "Raman", "gruneisen_parameter": 1.14, "slope_cm-1_per_GPa": 2.6, "kinetic_energy_and_motion": "O 100%; stretches Ga–O"}, {"frequency_cm-1": 380, "symmetry": "Eu", "allowed_in": "infrared", "gruneisen_parameter": 1.74, "slope_cm-1_per_GPa": 4.0, "kinetic_energy_and_motion": "O 71%, Ga 29%; stretches Ga–O"}, {"frequency_cm-1": 407, "symmetry": "Eg", "allowed_in": "Raman", "gruneisen_parameter": 1.21, "slope_cm-1_per_GPa": 3.0, "kinetic_energy_and_motion": "O 100%; stretches Al–O"}, {"frequency_cm-1": 448, "symmetry": "Eu", "allowed_in": "infrared", "gruneisen_parameter": 2.13, "slope_cm-1_per_GPa": 5.8, "kinetic_energy_and_motion": "Al 52%, O 48%; stretches Al–O"}, {"frequency_cm-1": 584, "symmetry": "A2u", "allowed_in": "infrared", "gruneisen_parameter": 1.45, "slope_cm-1_per_GPa": 5.2, "kinetic_energy_and_motion": "O 76%; stretches Ga–O"}, {"frequency_cm-1": 688, "symmetry": "A1g", "allowed_in": "Raman", "gruneisen_parameter": 1.23, "slope_cm-1_per_GPa": 5.2, "kinetic_energy_and_motion": "O 100%"}, {"frequency_cm-1": 722, "symmetry": "A1g", "allowed_in": "Raman", "gruneisen_parameter": 1.23, "slope_cm-1_per_GPa": 5.4, "kinetic_energy_and_motion": "O 96%"}, {"frequency_cm-1": 744, "symmetry": "A2u", "allowed_in": "infrared", "gruneisen_parameter": 1.09, "slope_cm-1_per_GPa": 4.9, "kinetic_energy_and_motion": "O 62%, Al 34%; stretches Al–O"}], "bulk_modulus_GPa": 164, "percent_change_of_axes_for_1_percent_of_volume": {"a": 0.39, "c": 0.22}}, "ground_state": {"method": "r²SCAN", "program": "dft", "energy_above_hull_meV_per_atom": 8, "magnetic_order": "none"}, "notes_on_the_results": {"notes": ["A separate calculation of its harmonic spectrum, by frozen waves, found no imaginary mode at its own wavevectors."]}, "run_times": {"this_property": ["r²SCAN relaxation in a fixed cell, 5 runs (8 atoms, 441 k-points): from 9 s (1 step) to 12 s (3 steps) on 4 vCPUs (AMD EPYC), summing to 49 s.", "r²SCAN DFPT Γ-point phonons with their ground state, 3 runs (8 atoms, 225 k-points): 13 to 17 s each on 16 vCPUs (AMD EPYC), summing to 45 s.", "Together these used 15 vCPU-minutes."]}}